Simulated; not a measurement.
{"formula": "LaPd2Ga1.5Sb0.5", "space_group": "P4/nmm", "property": "random alloy", "of": {"alloy": "LaPd2(Ga1-xSbx)2", "x": 0.25}, "method": {"name": "r²SCAN on a special quasirandom cell of 50 atoms, at 0 K and without the entropy of mixing", "program": "The DFT code, and icet 4.0 for the arrangement", "known_error": "We have no test on such alloys, and in our tests on eight alloys of two metals, the mixing energy missed the measured or fitted one by 17 meV per atom on average, and by 48 in Cu–Au."}, "notes": ["Neither end member was found to have moments, and the cell was calculated without spin.", "The distances are means over each shared site's 4 or 5 nearest atoms.", "Sb is spread evenly over 2 kinds of site, though real atoms may prefer one."], "values": {"mixing_energy_meV_per_atom": -14.0, "interaction_parameter_eV_per_shared_site": -0.187, "formation_energy_eV_per_atom": -0.907, "density_g_per_cm3": 8.41, "volume_Å3_per_atom": 20.43, "volume_above_vegards_law_percent": 0.1, "mean_nearest_neighbour_distances_Å": {"Pd–Ga": 2.54, "Pd–Sb": 2.69}}, "structure": {"origin_choice": 2, "cell": {"a": 4.488, "c": 10.144}, "sites": [["La", "2c", 0.25, 0.25, 0.2485], ["Pd", "2a", 0.75, 0.25, 0], ["Pd", "2c", 0.25, 0.25, 0.6241], [{"Ga": 0.75, "Sb": 0.25}, "2b", 0.75, 0.25, 0.5], [{"Ga": 0.75, "Sb": 0.25}, "2c", 0.25, 0.25, 0.8738]], "relaxed_in": "r²SCAN", "starting_structure": "one between the relaxed LaPd2Ga2 and LaPd2Sb2, both begun in the structure of LaPd2Ga2, which is a calculated one from the Materials Project"}, "ground_state": {"method": "r²SCAN", "program": "dft", "energy_above_hull_meV_per_atom": 55}, "notes_on_the_results": {"notes": ["By a learned potential, LaPd2Sb2 would distort in this structure and gain 7 meV per atom. Its energy and volume leave that out, while the alloy's cell was free to distort, so the mixing energy may be too low, and the departure from Vegard's law may be the distortion's.", "Among measured and predicted phases the hull is of LaPd6Ga4 (P-6m2), LaPd2Ga2 (P4/nmm) and LaSb (Fm-3m), and lies 69 meV per atom below the end members in this structure, from which the mixing energy is taken.", "The mixing energy takes the end members on the cell's own k-points, and would be −13.6 meV per atom with them on their usual meshes. In our tests on small cells of metals, the k-points left errors of up to 4 meV per atom in the mixing energy.", "The structure is the supercell's average, in LaPd2Ga2's symmetry, and the atoms lie up to 0.29 Å from its sites. A learned potential took the relaxation's first steps, and DFT finished it.", "The formation energy is relative to double hcp La, fcc Pd (ferromagnetic in r²SCAN, unlike the real metal; the moments lower that metal by about 10 meV per Pd atom), α-Ga and rhombohedral Sb."]}, "run_times": {"this_property": ["r²SCAN single point, 8 runs (10 atoms): from 5 s (196 k-points, light settings) to 14 s (192 k-points, spin-polarised, light settings) on 4 vCPUs (AMD EPYC), summing to 71 s.", "r²SCAN single point, 4 runs (20 atoms, spin-polarised, light settings): from 11 s (98 k-points) to 16 s (96 k-points) on 16 vCPUs (AMD EPYC), summing to 55 s.", "r²SCAN relaxation (10 atoms, 196 k-points, 5 steps): 11 s on 4 vCPUs (AMD EPYC).", "r²SCAN single point with band energies (10 atoms, 256 k-points, bands at 115 k-points): 10 s on 16 vCPUs (AMD EPYC).", "The learned potential PET-MAD, first guess at the structure, which DFT may not use (10 atoms): 19 s on 4 vCPUs (AMD EPYC).", "r²SCAN single point, 5 runs (10 atoms): from 9 s (144 k-points, light settings) to 18 s (384 k-points) on 4 vCPUs (AMD EPYC), summing to 70 s.", "r²SCAN single point, 3 runs: from 29 s (10 atoms, 500 k-points) to 3.5 min (50 atoms, 100 k-points) on 16 vCPUs (AMD EPYC), summing to 4.6 min.", "r²SCAN relaxation, 2 runs: 9 s (10 atoms, 192 k-points, 4 steps) and 3.8 min (50 atoms, 48 k-points, 5 steps) on 16 vCPUs (AMD EPYC).", "r²SCAN single point with band energies (10 atoms, 196 k-points, bands at 121 k-points): 11 s on 16 vCPUs (AMD EPYC).", "The learned potential PET-MAD, relaxations of the shaken end members, with the choice of their supercell (50 atoms): 45 s on 4 vCPUs (Intel Xeon).", "icet and the learned potential PET-MAD, search for a special quasirandom structure, and its relaxation to start DFT from (50 atoms): 37 s on 4 vCPUs (Intel Xeon).", "Together these used 2.9 vCPU-hours.", "Its runs, timed or not, include those on its pure end members."]}}